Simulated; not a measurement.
{"step": "SiH3CH3* → CH3* + SiH3*", "covered_by": "CH2CHCH2*, 3 in the cell, or 2.9 a nm²", "face": "δ-Ni₂Si(100)", "about": "Part of a network of reactions for the thermal atomic layer deposition of Ni2Si on itself. The slab was cut from the crystal at rev-vdW-DF2's lattice (a = 5.016, b = 3.715, c = 7.040 Å), and is 6.9 Å thick, with its lowest 44% of atoms held and Ni outermost. In rev-vdW-DF2 it had the lowest surface energy, by only 1 to 3%, of 57 endings of 9 low-index faces that aren't polar, each in its smallest cell, at chemical potentials midway between those of the film's equilibria with its two neighbouring solids. In rev-vdW-DF2's tests of this slab with Cl, CO and an adatom, a finer k-mesh than the energies' moved an energy of adsorption by up to 0.007 eV (0.5%), a wider cell (where the site was the same) by 0.009 eV (0.7%), and more held layers by 0.07 eV (5.0%), where the percentages are of those energies' mean size. The film is taken to be this form of the crystal, though it may grow in another, or be amorphous.", "method": "Plane-wave PAW DFT in our DFT code. rev-vdW-DF2 made the structures and vibrations, from starts that learned potentials proposed, and r²SCAN+rVV10, optB88-vdW and RPBE are single points on those structures. optB88-vdW is close kin to rev-vdW-DF2, so their agreement shows little. RPBE has no dispersion, so it binds large fragments too weakly, to the slab and to each other. A star marks what is adsorbed. Energies are electronic, with no zero-point energy unless they say so. PET-MAD ran with D3 dispersion. The slab is Ni48Si24, with its lowest 32 atoms held, in a cell of 1.05 nm² by 22.5 Å, with a dipole correction. Its k-mesh is 2×2 shifted for structures and 3×3 for energies, which are extrapolated from a Gaussian smearing of 0.2 eV. Each energy had a search for lower electronic states. rev-vdW-DF2's also tested for a magnet, and the other methods have spin only where it found one. In a bond or a structure the slab's atoms are marked (s) and the layer's (l), and z is from the slab's highest atom under the layer alone. Atoms count as bonded within 1.22 times the sum of their covalent radii plus 0.1 Å, and hollows of different stacking aren't told apart. Wavenumbers are with the slab held still, so by the reduced mass the stretch of a bond to one of its atoms is too low, by up to about half where that atom is much the lighter. The layer is held still too, so the stretch of a heavy atom's bond to one of its light atoms can be several times too low. The layer's copies are spectators, and whatever the equation names is added to them. Every structure has that same count, which stay whole on the slab but are arranged anew, and its energy is taken against the layer alone, as its own search arranged it, which needn't be the lowest way. What is added can squeeze the spectators into the rest of a small cell, which can cost more than on a wide face at this coverage. Only a metal atom that is added, bare or in a complex, may bond to spectators, and not if one of its ligands is their like. Any other bond to one counts as another species, and so as another step. Whether such a layer would form, or last at a process's temperature, isn't tested here. Each reactant and product is at its lowest found, in a cell of its own with the whole layer. But SiH3CH3* was sought by landing the free molecule, so a lower form may lie behind a barrier. A path may pass through such a form, and the values still count from the given one.", "the_layer_alone_in_rev-vdW-DF2": {"copies_by_their_bonds": {"C to 1 Ni (×3)": 3}}, "search": "The learned potential PET-MAD began 36 scans and 80 guesses with the bonds half made, tried tops in 96 further arrangements of the spectators, and refined the lowest. DFT tried 1 of its lowest paths, and a lower one may exist. Moves between sites, of the spectators too, are taken to be faster than the step.", "known_errors": ["Against 15 barriers of small molecules on Ru, Rh, Ir and NiAl, derived from measurements (three are those of functionals that match molecular beams, one of them RPBE), the mean absolute error was 0.41 eV (46% of the mean size) in rev-vdW-DF2, 0.50 (55%) in r²SCAN+rVV10, 0.35 (39%) in optB88-vdW and 0.16 (18%) in RPBE. On average rev-vdW-DF2 put the 7 from the gas 0.56 eV (77%) too low, the 5 splittings on the surface 0.29 eV (31%) too low and the 3 recombinations 0.28 eV (22%) too high. In rev-vdW-DF2, 29 differences between them of over 0.2 eV (0.87 on average) were 58% off, and 86% had the right sign. So rev-vdW-DF2 missed our pass mark (0.2 eV and 25%, with differences under 50% off and 85% right in sign). RPBE met it. Trends between faces are barely tested. No measured case had a halogen, a precursor or a large ligand, or was on Mo or a silicide.", "That check is of clean faces. Among spectators only two values were checked, water's binding among O on Ru and CO's barrier to burning among O on Rh (with 0.44 of a layer, against the measured 0.5), and the mean absolute error was 0.18 eV (20% of the mean size) in rev-vdW-DF2, 0.33 (37%) in r²SCAN+rVV10, 0.18 (21%) in optB88-vdW and 0.27 (30%) in RPBE. These are too few for a pass.", "A lower arrangement may exist. A fragment that is no step's reactant has seldom had such a start.", "Of 161 random states and tops on covered faces, a search twice as long from another seed found one lower by over 0.1 eV for 29 (18%), by 1.12 eV at most, and only a higher one for 25. It found one for 1 of the 2 that had none.", "In 14 random cases with no spin in the narrower cells, VASP's r²SCAN+rVV10 gave the saddles' heights over their two ends within 0.008 eV of this program's on average (1.0% of their mean size), and 0.04 eV at worst."], "outcome": "The top is a saddle that was converged on DFT's forces, with a negative curvature along its mode. DFT relaxations from its two sides gave the structures before and after it. Those could stop at 0.05 eV/Å, so either may be a shelf and no true minimum. The C–Si distance is already 2.56 Å in the minimum before this saddle, which is past what counts as a bond. ", "top_above_the_reactants_eV": {"covered": {"rev-vdW-DF2": 1.26, "r²SCAN+rVV10": 1.41, "optB88-vdW": 1.26, "RPBE": 1.58, "range": "0.32 eV, 23% of their mean size (0.15 eV without RPBE)"}, "clean": {"rev-vdW-DF2": 0.93, "r²SCAN+rVV10": 0.93, "optB88-vdW": 0.99, "RPBE": 1.12}}, "top_above_the_free_molecule_eV": {"covered": {"rev-vdW-DF2": -0.02, "r²SCAN+rVV10": -0.1, "optB88-vdW": 0.04, "RPBE": 1.31, "range": "1.41 eV, 384% of their mean size (0.14 eV without RPBE)", "signs": "differ"}, "clean": {"rev-vdW-DF2": -0.87, "r²SCAN+rVV10": -1.17, "optB88-vdW": -0.67, "RPBE": 0.07}}, "top_above_the_products_eV": {"covered": {"rev-vdW-DF2": 0.89, "r²SCAN+rVV10": 1.13, "optB88-vdW": 0.85, "RPBE": 0.95, "range": "0.28 eV, 29% of their mean size (0.28 eV without RPBE)"}, "clean": {"rev-vdW-DF2": 0.97, "r²SCAN+rVV10": 1.09, "optB88-vdW": 0.9, "RPBE": 0.96}}, "reaction_energy_eV": {"covered": {"rev-vdW-DF2": 0.37, "r²SCAN+rVV10": 0.28, "optB88-vdW": 0.41, "RPBE": 0.63, "range": "0.35 eV, 83% of their mean size (0.13 eV without RPBE)", "signs": "agree"}, "clean": {"rev-vdW-DF2": -0.04, "r²SCAN+rVV10": -0.16, "optB88-vdW": 0.1, "RPBE": 0.16}}, "rise_of_the_top_from_the_clean_face_eV": {"rev-vdW-DF2": 0.85, "r²SCAN+rVV10": 1.06, "optB88-vdW": 0.71, "RPBE": 1.24, "range": "0.53 eV, 55% of their mean size (0.35 eV without RPBE)", "signs": "agree"}, "entrance": "PET-MAD pressed the molecule through the layer onto the slab and lifted it off in several ways, and DFT relaxed only the highest point of the lowest one or two, with the height of its centre held and springs that keep its bonds from stretching far, which can raise it. A point whose layer then moved by over 0.8 Å is passed over, so the easiest way in may be lower. It lay 4.0 Å from the slab, and at -0.25 eV against the free molecule in rev-vdW-DF2. So no clear barrier over the gas was seen, but the potential may hide one further in. The layer moved by up to 0.4 Å in that relaxation, so a point further in may lie higher.", "rates": {"about": "By transition-state theory, at kT/h over the highest in free energy of the top and the two sides, with no tunnelling, diffusion or count of equivalent paths. Where two fragments meet, a constant is per site, and is to be multiplied by both coverages. The adsorbate's atoms vibrate harmonically on a rigid slab, with imaginary modes and those under 50 cm⁻¹ raised to that, which understates the entropy of what is loosely bound. They leave out the layer's own vibrations and the entropy of its arrangements.", "°C": [200, 300, 400], "forward": {"rev-vdW-DF2_zero_point_change_to_the_top_eV": 0.0, "rev-vdW-DF2_prefactor_over_the_top_at_300_°C_per_s": "2.5e+12", "log10_rate_constant_per_s": {"rev-vdW-DF2": [-1.0, 1.4, 3.0], "r²SCAN+rVV10": [-2.6, 0.1, 1.9], "optB88-vdW": [-1.0, 1.4, 3.0], "RPBE": [-4.4, -1.5, 0.6], "range": [3.4, 2.9, 2.4], "range_without_RPBE": [1.6, 1.3, 1.1]}}, "backward": {"rev-vdW-DF2_zero_point_change_to_the_top_eV": 0.0, "rev-vdW-DF2_prefactor_over_the_top_at_300_°C_per_s": "5.4e+12", "log10_rate_constant_per_s": {"rev-vdW-DF2": [3.3, 5.0, 6.1], "r²SCAN+rVV10": [0.7, 2.9, 4.4], "optB88-vdW": [3.6, 5.3, 6.4], "RPBE": [2.6, 4.4, 5.7], "range": [2.9, 2.4, 2.0], "range_without_RPBE": [2.9, 2.4, 2.0]}}, "from_the_gas": {"about": "Of an ideal gas that is trapped at every collision, and then either leaves or takes this step, on 15 sites a nm². It assumes a free way to where the path begins, which may be a ready hole in the layer, so the real chance may be orders of magnitude lower.", "collisions_per_site_and_s_at_10_Pa": [12000.0, 11000.0, 10000.0], "log10_chance_per_collision_if_the_way_in_is_free": {"rev-vdW-DF2": [-4.7, -4.6, -4.5], "r²SCAN+rVV10": [-3.8, -3.9, -3.9], "optB88-vdW": [-5.3, -5.1, -5.0], "RPBE": [-18.8, -16.3, -14.5], "range": [15.0, 12.4, 10.6], "range_without_RPBE": [1.5, 1.2, 1.1]}}}, "in_rev-vdW-DF2": {"apart": {"SiH3CH3*": "Si to 2 Ni; H to 1 Ni (×2)", "CH3*": "C to 1 Ni and 1 Si", "SiH3*": "Si to 2 Ni; H to 1 Ni"}, "along_the_path": {"before": {"eV_against_the_top_on_the_structures_mesh": -0.23, "parting_C1–Si5_Å": 2.56, "bonded": "C to 1 Ni; Si to 2 Ni; H to 1 Ni"}, "top": {"eV_against_the_top_on_the_structures_mesh": 0.0, "parting_C1–Si5_Å": 3.02, "bonded": "C to 1 Ni; Si to 3 Ni and 1 Si; H to 1 Ni"}, "after": {"eV_against_the_top_on_the_structures_mesh": -0.08, "parting_C1–Si5_Å": 3.1, "bonded": "C to 1 Ni; Si to 3 Ni and 1 Si; H to 1 Ni (×2)"}}, "at_the_top": {"bonds_to_the_slab_Å": {"C1–Ni(s)": [2.0], "Si5–Ni(s)": [2.22, 2.39, 2.42], "Si5–Si(s)": [2.92], "H6–Ni(s)": [1.59]}, "own_bonds_Å": {"C1–H2": 1.1, "C1–H3": 1.1, "C1–H4": 1.1, "Si5–H6": 1.69, "Si5–H7": 1.52, "Si5–H8": 1.49}, "bader_charge_e": -0.14, "bader_charges_e": {"C1": -0.22, "H2": -0.0, "H3": -0.01, "H4": -0.01, "Si5": 1.81, "H6": -0.47, "H7": -0.6, "H8": -0.64}, "work_function_eV": {"the_layer_alone": 4.24, "with_it": 4.33}, "wavenumbers_cm-1": "299i 148 201 224 246 280 331 423 523 594 639 751 758 886 1136 1145 1388 1411 1564 2032 2154 2929 3010 3040", "to_the_nearest_spectators_Å": ["H7–H(l) 1.92", "H2–H(l) 1.95", "H4–H(l) 2.19"], "structure_Å": "C1 0.00 0.00 1.61; H2 0.74 0.43 2.30; H3 0.27 -1.04 1.39; H4 -0.98 0.02 2.11; Si5 -1.81 2.34 1.01; H6 -2.47 3.84 1.42; H7 -0.54 2.52 1.81; H8 -2.68 1.43 1.81; Ni(s) 0.15 1.31 0.11; Ni(s) -1.78 2.07 -1.39; Si(s) -4.05 2.53 -0.86; Ni(s) -2.49 4.11 -0.15; H(l) 1.21 3.26 2.07; H(l) 2.56 0.98 1.85; H(l) -2.10 -1.85 1.90"}}, "notes": ["On the clean face, the C–Si distance is already 2.64 Å in the minimum before the saddle, which is past what counts as a bond. "], "doubts": ["Some of these results are doubtful; see the notes after them."], "notes_on_the_results": {"doubts": ["On PET-MAD 7 of 40 starts of SiH3CH3* on the clean face broke up, so it may split as it lands. Its state is only the lowest that stayed whole."]}, "run_times": ["a search for a fragment's layers with the learned potential PET-MAD (152 atoms): 7,235 s on 16 vCPUs (AMD EPYC).", "anneals by molecular dynamics, and relaxations with a learned potential, and not DFT (96 atoms): 108 s on one shared H100.", "relaxations with a learned potential, and not DFT (96 atoms): 2 s on one shared H100.", "rev-vdW-DF2 relaxation of a slab in our DFT code, 5 runs (96 atoms): 134 to 788 s each on 16 vCPUs (AMD EPYC, Intel Xeon).", "rev-vdW-DF2 single point on a slab in our DFT code, with a search for lower electronic states, 4 runs (96 to 104 atoms): 37 to 431 s each on 16 vCPUs (AMD EPYC).", "a search for a fragment's poses with the learned potential PET-MAD (80 atoms): 400 s on 16 vCPUs (AMD EPYC).", "a search for a step's saddles with the learned potential PET-MAD, 2 runs (80 to 104 atoms): 3,105 to 4,834 s each on 16 vCPUs (AMD EPYC).", "a search for a fragment's poses among spectators with the learned potential PET-MAD (104 atoms): 907 s on 16 vCPUs (AMD EPYC).", "rev-vdW-DF2 search for a saddle and its ends in our DFT code, with the learned potential PET-MAD choosing the steps, 2 runs (104 atoms): 293 to 398 s each on 16 vCPUs (Intel Xeon).", "r²SCAN+rVV10 single point on a slab in our DFT code, with a search for lower electronic states, 2 runs (96 to 104 atoms): 152 to 188 s each on 16 vCPUs (AMD EPYC).", "optB88-vdW single point on a slab in our DFT code, with a search for lower electronic states, 2 runs (96 to 104 atoms): 37 to 81 s each on 16 vCPUs (AMD EPYC).", "RPBE single point on a slab in our DFT code, with a search for lower electronic states, 2 runs (96 to 104 atoms): 49 to 101 s each on 16 vCPUs (AMD EPYC, Intel Xeon).", "rev-vdW-DF2 force constants of an adsorbate by finite differences in our DFT code, 2 runs (104 atoms): 391 to 604 s each on 16 vCPUs (Intel Xeon)."]}